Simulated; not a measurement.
{"formula": "FeSi2", "space_group": "Cmce", "property": "point defect", "of": {"defect": "P on Si's site", "site": ["Si", "16g", 0.1282, 0.2265, 0.4506]}, "method": {"name": "r²SCAN supercell at one k-point, searched from several starting structures in PBEsol, corrected for its size, and set against HSE06's band edges, with the energies of the states that are stable or nearly so from a larger supercell of 144 atoms", "program": "VASP 6.6.1, with our DFT code for the band edges and the permittivity, and pydefect 0.10.1 for the correction", "known_error": "Twenty donors' levels were 0.15 eV from measured ones on average, but the seven deeper than 0.1 eV were 0.4 off and the worst 1.4; formation energies were 0.5 eV off for Schottky and Frenkel pairs, nearly all in halides, and a like calculation of neutral oxygen vacancies was 0.8 eV off; those tests had no larger supercell."}, "notes": ["The remaining notes are on the crystal's structure and ground state.", "In an intermetallic compound, boride, carbide or silicide of a transition metal, the gap in r²SCAN can be too wide as well as too narrow."], "caution": "Some of these results are doubtful; see the notes after them.", "structure": {"cell": {"a": 9.815, "b": 7.704, "c": 7.755}, "sites": [["Fe", "8d", 0.2168, 0, 0], ["Fe", "8f", 0, 0.1932, 0.1878], ["Si", "16g", 0.1267, 0.0444, 0.727], ["Si", "16g", 0.1282, 0.2265, 0.4506]], "relaxed_in": "r²SCAN", "starting_structure": "a measured one from the Crystallography Open Database"}, "values": {"host_band_gap_eV": 1.6, "stable_charges": [1, 0], "further_charges_may_be_stable": true, "transition_levels": [{"charges": "+1/0", "above_valence_band_eV": 1.46, "below_conduction_band_eV": 0.14}], "formation_energy_with_fermi_level_at_valence_band_top_eV": {"+1": -0.2, "0": 1.26}, "formation_energy_with_fermi_level_in_mid_gap_eV": 0.6, "growth_for_these_energies": {"favours_the_defect": "most", "chemical_potentials_from_elements_at_0_K_eV": {"P": -0.4, "Si": -0.18}, "in_equilibrium_with": ["solid FeP₂ from the Materials Project"]}, "unpaired_electrons": {"+1": 0, "0": 1}}, "ground_state": {"method": "r²SCAN", "program": "our DFT code", "energy_above_hull_meV_per_atom": 0, "magnetic_order": "none"}, "notes_on_the_results": {"notes": ["Charges from +1 to −1 were calculated, in a supercell of 72 atoms whose images lie 9.8 Å apart. There, at one mean-value k-point, away from Γ, VASP relaxed 38 defect structures with PBEsol, and then, with r²SCAN, the best at each charge that the defect held. A relaxation stops, often at its first step in the second functional, once it is predicted to gain under 4 meV more in the first or 8 meV in the second, and that gain is counted. One that runs out of steps may have up to 50 meV left. The size correction (after Kumagai and Oba) uses a static permittivity of 38 to 40 by axis. Each of two sites of Si had its own search through the charges. The numbers here are for the site Si2, on which the defect costs least in r²SCAN, to within 0.05 eV, at a charge of 0.", "Aligned by the mean electrostatic potential, HSE06's valence-band top lies 0.30 eV below r²SCAN's, and its conduction-band bottom 0.38 eV above r²SCAN's, whose gap is 0.92 eV with the supercell's settings. Unless it is said below, a deep level stays put while those edges move, so its depth changes by that edge's shift.", "With r²SCAN, VASP also relaxed the states that are stable or nearly so in a larger supercell, of 144 atoms whose images lie 12.5 Å apart, and corrected them likewise. That changed their energies by +0.01 eV at +1 and −0.02 eV at 0. The results include those changes, while the structures and any other state's energy are the first cell's. Counting from the valence-band top, the first cell alone gave (+1/0) at 1.49 eV.", "At a charge of 0 the electron has a wide orbital made of the band's own states, so that electron's energy is counted from the conduction-band bottom, and moves with it from r²SCAN to HSE06.", "At a charge of +1, it has 4 Fe at 2.25 to 2.35 Å and 5 Si at 2.48 to 2.60 Å, where Si had 4 Fe at 2.31 to 2.41 Å and 5 Si at 2.47 to 2.56 Å. At a charge of 0, with one unpaired electron and 47% of the atoms' spin on two Fe, it has 4 Fe at 2.25 to 2.34 Å and 5 Si at 2.47 to 2.61 Å, where Si had 4 Fe at 2.31 to 2.41 Å and 5 Si at 2.47 to 2.56 Å.", "This method has missed carriers that trap themselves on low-spin Co in its oxides, so it may miss one on Fe here, and a level near a band edge may in truth be deeper. At a charge of −1 the extra electrons spread widely from each of the search's usual starting structures that settled in PBEsol, whose conduction band lies too low. A DX centre isn't ruled out.", "The levels on the other site are only for information, and are from r²SCAN's energies in the first supercell, counted from HSE06's valence-band top. On Si1 it costs 0.06 eV more in mid-gap, and has (+1/0) not settled. So a lower state on another site may have been missed.", "With the Fermi level less than 0.20 eV above the valence-band top its energy is below zero, so it would form until it had pushed the Fermi level back.", "Only the nearest neighbours are listed, so longer bonds may be left out. An element's sites are numbered in the order in which the structure lists them. HSE06 may make the gap of a non-magnetic compound of Fe far too wide, as it does pyrite's by over 1 eV, so levels may lie nearer one edge or both than is given. The edges' error also passes into the formation energies of charged states, and of those with a shallow or localised carrier."]}, "run_times": {"this_property": ["Our DFT code, r²SCAN single point (24 atoms, 36 k-points): 13 s on 4 vCPUs (AMD EPYC).", "Our DFT code, HSE06 single point with band energies (24 atoms, 64 k-points, bands at 4 k-points): 3.9 min on 16 vCPUs (AMD EPYC).", "Our DFT code, r²SCAN single point with band energies (24 atoms, 64 k-points, bands at 4 k-points): 18 s on 4 vCPUs (AMD EPYC).", "Our DFT code, r²SCAN DFPT Γ-point phonons, permittivity and Born charges with their ground state (24 atoms, 72 k-points, further k-points of its own for the field's response): 91 s on 16 vCPUs (AMD EPYC).", "pydefect, finite-size charge corrections, 37 runs: 2 to 3 s each on 4 vCPUs, summing to 81 s.", "Its runs, timed or not, include those on the perfect crystal, and any on an element, but not those behind its hull of competing phases."]}}